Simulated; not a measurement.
{"formula": "CdCO3", "space_group": "R-3c", "property": "lattice thermal conductivity", "of": {"temperature_K": 300}, "method": {"name": "the phonons' Boltzmann equation with three-phonon, four-phonon and isotope scattering, and wave-like tunnelling between branches, on forces from r²SCAN", "program": "The DFT code, phono3py 4.13 and FourPhonon 1.3, with our own scripts for the force constants", "known_error": "In our test of r²SCAN near 300 K on 44 crystals that are bonded in three dimensions, it lay typically 13% above single crystals' measured values and 50% above polycrystals', and one in ten was off by a factor of 2."}, "notes": ["The conductivity is a mean over directions, for the perfect lattice as it is at 0 K, whether or not that survives to this temperature.", "The force constants were fitted to the forces in 96 randomly displaced supercells, with Born charges found by perturbation theory with r²SCAN.", "The strongest bonds set the cubic forces' share, which says little of a loosely held atom.", "The carriers' medians are weighted by the heat that each mode carries, and that of the free path needn't be the product of the other two. These medians follow whichever modes still carry the heat, so more scattering can raise them.", "Branches are counted from the lowest at each wavevector.", "The phonons' mesh has 1,089 wavevectors, and a listed mode's share of the heat is that of all its equivalent wavevectors together. The modes nearest Γ also stand for the longer waves that the mesh misses, so their shares, and those of the lowest frequencies, depend on the mesh. The four-phonon rates are sampled at random, so the lifetime and share of a mode that is scattered mostly that way can be far off.", "Tunnelling between branches is in the conductivity, and is left out of the shares of the heat and of the medians.", "Wavevectors q are in the reciprocal axes of the conventional cell.", "The remaining notes are on the crystal's structure and ground state.", "The gap in r²SCAN is typically 20 to 30% too narrow, by our tests."], "values": {"conductivity_W_per_m_K": 4.3, "conductivity_by_axis_W_per_m_K": {"a": 4.4, "b": 4.4, "c": 4.1}, "isotopically_pure_conductivity_W_per_m_K": 4.4, "conductivity_in_100_nm_grains_W_per_m_K": 3.4, "conductivity_by_axis_within_one_100_nm_grain_W_per_m_K": {"a": 3.5, "b": 3.5, "c": 3.1}, "frequency_below_which_heat_is_carried_in_100_nm_grains_cm-1": {"50%": 73, "90%": 174}, "percent_of_heat_by_the_lowest_three_branches_in_100_nm_grains": 66, "lattice_thermal_diffusivity_mm2_per_s": 1.9, "isochoric_heat_capacity_MJ_per_m3_K": 2.32, "heat_carriers": {"median_free_path_nm": 16, "median_speed_km_per_s": 2.3, "median_lifetime_ps": 6.6, "percent_of_heat_capacity_that_carries_half_the_heat": 1.9}, "frequency_below_which_heat_is_carried_cm-1": {"50%": 63, "90%": 149}, "percent_of_heat_by_frequency_cm-1": {"0 to 25": 13, "25 to 50": 22, "50 to 75": 26, "75 to 100": 15, "100 to 125": 7, "125 to 150": 7, "150 to 175": 2, "175 to 200": 2, "200 to 225": 1, "over 225": 4}, "percent_of_heat_by_branch": {"1": 23, "2": 26, "3": 24, "4": 6, "5": 3, "6": 3, "7 to 30": 15}, "modes_that_carry_the_most_heat": [{"branch": 3, "at": "q = (1/11, 0, 0)", "equivalent_wavevectors": 6, "frequency_cm-1": 44, "speed_km_per_s": 6.0, "lifetime_ps": 15, "percent_of_heat": 4.7}, {"branch": 2, "at": "q = (1/11, 0, 0)", "equivalent_wavevectors": 6, "frequency_cm-1": 21, "speed_km_per_s": 3.1, "lifetime_ps": 45, "percent_of_heat": 3.8}, {"branch": 3, "at": "q = (0, 0, 1/3)", "equivalent_wavevectors": 2, "frequency_cm-1": 31, "speed_km_per_s": 4.5, "lifetime_ps": 53, "percent_of_heat": 3.4}, {"branch": 3, "at": "q = (0, 1/11, 1/3)", "equivalent_wavevectors": 6, "frequency_cm-1": 51, "speed_km_per_s": 5.0, "lifetime_ps": 15, "percent_of_heat": 2.9}, {"branch": 2, "at": "q = (1/11, 0, 1/3)", "equivalent_wavevectors": 6, "frequency_cm-1": 23, "speed_km_per_s": 2.3, "lifetime_ps": 53, "percent_of_heat": 2.1}, {"branch": 3, "at": "q = (1/11, 0, 1/3)", "equivalent_wavevectors": 6, "frequency_cm-1": 57, "speed_km_per_s": 5.5, "lifetime_ps": 8.2, "percent_of_heat": 1.9}, {"branch": 1, "at": "q = (1/11, 0, 0)", "equivalent_wavevectors": 6, "frequency_cm-1": 18, "speed_km_per_s": 2.7, "lifetime_ps": 29, "percent_of_heat": 1.9}, {"branch": 1, "at": "q = (1/11, 0, 1/3)", "equivalent_wavevectors": 6, "frequency_cm-1": 22, "speed_km_per_s": 2.2, "lifetime_ps": 48, "percent_of_heat": 1.8}], "heat_capacity_weighted_anharmonic_linewidth_percent_of_frequency": 2.5, "cubic_forces_at_classical_thermal_displacements_percent_of_harmonic": 14, "four_phonon_percent_of_heat_carrying_phonons_scattering": 17, "tunnelling_percent_of_conductivity": 7}, "structure": {"cell": {"a": 4.944, "c": 16.296}, "sites": [["Cd", "6b", 0, 0, 0], ["C", "6a", 0, 0, 0.25], ["O", "18e", 0.2601, 0, 0.25]], "relaxed_in": "r²SCAN", "starting_structure": "a measured one from the Crystallography Open Database"}, "ground_state": {"method": "r²SCAN", "program": "dft", "energy_above_hull_meV_per_atom": 0, "magnetic_order": "none"}, "notes_on_the_results": {"notes": ["The conductivity would be 21% higher without four-phonon scattering, and 1% higher in the relaxation-time approximation.", "Our own correction for the longest sound waves, which phono3py's mesh samples poorly, gives 10% of the conductivity.", "The grains' walls are taken to scatter every phonon. The conductivity in grains includes 0.30 W/(m K) of tunnelling, which was calculated again with the walls' scattering added to the modes' widths. The values by axis within one grain include tunnelling.", "Tunnelling isn't calculated again for the mean values without four-phonon scattering and with one isotope of each element, but is held at 0.30 W/(m K).", "By the fitted force constants, the lowest optical mode at Γ is 91 cm⁻¹, with 71% of its kinetic energy on O and 22% on Cd; and the lowest mode of the waves that double the cell, at q = (0, 1/2, 1), is 62 cm⁻¹, with 89% of its kinetic energy on Cd. A mode can be low because its atoms are heavy, so these shares needn't show which atom is held most loosely.", "A separate calculation of its harmonic spectrum, by frozen waves, found no imaginary mode at its own wavevectors."]}, "run_times": {"this_property": ["Drawing of randomly displaced supercells: 1 s on 4 vCPUs (AMD EPYC).", "r²SCAN single point, 99 runs: from 5 s (30 atoms, 2×2×2 k-mesh) to 52 s (50 atoms, 2×2×2 k-mesh) on 4 vCPUs, summing to 30 min.", "r²SCAN single point (50 atoms, 12 k-points): 12 s on 16 vCPUs (Intel Xeon).", "r²SCAN DFPT permittivity and Born charges with their ground state (10 atoms, 108 k-points, further k-points of its own for the field's response): 5 s on 16 vCPUs (AMD EPYC).", "phono3py and FourPhonon, phonon Boltzmann transport with three-phonon scattering and randomly sampled four-phonon processes, after a fit of force constants to given forces (10 atoms, 1,089 three-phonon q-points): 3.7 min on 16 vCPUs (AMD EPYC).", "Together these used 3.0 vCPU-hours."]}}